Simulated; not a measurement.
{"formula": "BaGa2O4", "space_group": "Cc", "property": "Seebeck coefficient against doping and temperature", "of": {"carriers": "holes"}, "method": {"name": "Boltzmann equation at a constant relaxation time, on r²SCAN's bands with spin–orbit coupling", "program": "The DFT code and BoltzTraP2 26.3.1", "known_error": "In our only tests with gaps over 1 eV in r²SCAN, on three oxides and TiCoSb, whose gaps reach 2.2 eV, it fell short of all 14 measured coefficients, typically by a third."}, "notes": ["BoltzTraP2 interpolated the bands from 134 k-points that symmetry leaves distinct, and misses further points near the edges by about 1 meV.", "Each mass is that of one parabolic band with as many holes and the same conductivity or Seebeck coefficient.", "The values without an axis are for grains of all orientations side by side. In so low a symmetry the axes are the conductivity's principal ones, which are found anew at each doping and temperature.", "While one sign of carrier conducts, the coefficient depends on how the relaxation time changes with energy, and not on its length. The second set of values has scattering in proportion to the density of states, which in doped crystals missed measurements by more, nearly always falling short, and sometimes had the wrong sign.", "Doping only moves the Fermi level in the static crystal's bands, which is crude at 10²¹ per cm³. Phonon drag and polarons are left out, and whether the crystal can be so doped or so heated isn't calculated.", "The remaining notes are on the crystal's structure and ground state.", "The gap in r²SCAN is typically 20 to 30% too narrow, by our tests."], "caution": "Some of these results are doubtful; see the notes after them.", "values": {"net_doping_per_cm3": [1e+18, 1e+19, 1e+20, 1e+21], "seebeck_coefficient_microvolt_per_K": {"300 K": [752, 553, 355, 162], "600 K": [815, 616, 418, 221], "900 K": [856, 657, 459, 262]}, "seebeck_coefficient_with_scattering_by_density_of_states_microvolt_per_K": {"300 K": [709, 510, 313, 123], "600 K": [782, 584, 386, 189], "900 K": [830, 631, 433, 236]}, "seebeck_coefficient_by_axis_microvolt_per_K": {"best conducting": {"300 K": [737, 538, 340, 146], "600 K": [800, 601, 403, 205], "900 K": [840, 642, 443, 246]}, "second": {"300 K": [795, 597, 398, 199], "600 K": [833, 635, 436, 236], "900 K": [862, 664, 465, 266]}, "third": {"300 K": [750, 552, 354, 164], "600 K": [833, 634, 436, 242], "900 K": [886, 688, 490, 294]}}, "conductivity_over_relaxation_time_1e18_per_ohm_m_s": {"300 K": [0.0039, 0.039, 0.39, 3.4], "600 K": [0.0024, 0.024, 0.23, 2.1], "900 K": [0.0016, 0.016, 0.16, 1.5]}, "conductivity_over_relaxation_time_by_axis_1e18_per_ohm_m_s": {"best conducting": {"300 K": [0.0073, 0.073, 0.72, 6.0], "600 K": [0.0038, 0.038, 0.38, 3.4], "900 K": [0.0025, 0.025, 0.25, 2.3]}, "second": {"300 K": [0.0025, 0.025, 0.26, 2.6], "600 K": [0.0019, 0.019, 0.19, 1.9], "900 K": [0.0014, 0.014, 0.14, 1.4]}, "third": {"300 K": [0.002, 0.02, 0.2, 1.7], "600 K": [0.0013, 0.013, 0.13, 1.2], "900 K": [0.00098, 0.0098, 0.098, 0.94]}}, "fermi_level_below_the_valence_band_top_eV": {"300 K": [-0.17, -0.11, -0.05, 0.01], "600 K": [-0.4, -0.28, -0.17, -0.04], "900 K": [-0.65, -0.47, -0.29, -0.11]}, "conductivity_mass_in_electron_masses": {"300 K": [7.1, 7.1, 7.2, 8.2], "600 K": [12, 12, 12, 13], "900 K": [17, 17, 17, 18]}, "seebeck_mass_in_electron_masses": {"300 K": [7.4, 7.4, 7.3, 6.8], "600 K": [6.0, 6.0, 6.0, 5.7], "900 K": [5.5, 5.5, 5.5, 5.4]}, "highest_power_factor_over_relaxation_time_1e10_W_per_m_K2_s": {"300 K": 9.2, "600 K": 10, "900 K": 10}, "doping_at_that_power_factor_per_cm3": {"300 K": 8e+20, "600 K": 1e+21, "900 K": 1e+21}, "seebeck_coefficient_at_that_power_factor_microvolt_per_K": {"300 K": 184, "600 K": 221, "900 K": 262}, "gap_of_these_bands_eV": 3.57}, "structure": {"cell": {"a": 7.554, "b": 13.227, "c": 5.887, "beta": 129.23}, "sites": [["Ba", "4a", 0, 0.1265, 0], ["Ga", "4a", 0.113, 0.4338, 0.7511], ["Ga", "4a", 0.3216, 0.2206, 0.8103], ["O", "4a", 0.1031, 0.2457, 0.4134], ["O", "4a", 0.2318, 0.4835, 0.5756], ["O", "4a", 0.2293, 0.3115, 0.9551], ["O", "4a", 0.3121, 0.0928, 0.9348]], "relaxed_in": "r²SCAN", "starting_structure": "a calculated one from the Alexandria database"}, "ground_state": {"method": "r²SCAN", "program": "dft", "energy_above_hull_meV_per_atom": 58, "magnetic_order": "none"}, "notes_on_the_results": {"notes": ["The holes are so heavy that they may hop rather than move in bands, which the calculation assumes.", "The bands have a gap of 3.57 eV, against a gap of 3.58 eV without spin–orbit coupling.", "Within 0.3 eV of their top, the valence bands have maxima at the zone-boundary point k = (0, 1, 0) (one valley), at Γ (one valley, 0.07 eV lower), at a point near k = (0.56, 0, −0.47) (2 valleys, in one spin–orbit branch, 0.21 eV lower), at Γ (one valley, in one spin–orbit branch, 0.23 eV lower) and further off at other points. Here k is in the reciprocal axes of the conventional cell. Valleys with a barrier of under 15 meV between them count as one. Where the coupling parts the spins, a valley that is named for a point may lie beside it.", "The highest power factor is sought among the dopings of 10¹⁷ to 10²¹ per cm³ that give the coefficient the carriers' own sign, and leave the Fermi level within 0.5 eV of the gap. At 600 and 900 K it is still rising at one of those limits.", "The remaining notes are on the crystal's structure and ground state.", "The crystal lies 58 meV per atom above another structure of this formula, one built by analogy with a form of BaFe₂O₄, in space group Cmc2_1."]}, "run_times": {"this_property": ["r²SCAN+SOC single point with band energies, 3 runs (14 atoms, 36 k-points): from 19 s (bands at 32 k-points) to 56 s (bands at 63 k-points) on 16 vCPUs, summing to 2.1 min.", "BoltzTraP2, band interpolation and Boltzmann transport (14 atoms, 26 bands, 134 irreducible k-points): 14 s on 4 vCPUs (AMD EPYC).", "BoltzTraP2, band interpolation and search for valleys (14 atoms, 26 bands, 134 irreducible k-points): 6 s on 4 vCPUs (AMD EPYC).", "Together these used 35 vCPU-minutes."]}}